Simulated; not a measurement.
{"formula": "C6H2Cl4InN2S4", "space_group": "Cmcm", "property": "relaxed structure and formation energy", "method": {"name": "r²SCAN+rVV10", "program": "dft", "known_error": "On molecular and organic crystals with hydrogen in our tests, none with a Hubbard U, it put 14 formation energies 0.1 eV per atom below their measured enthalpies, and made volumes 5% too small, on average. Its competing phases and elements may have used one too. Put on one zero, their energies agreed within 0.13 meV per atom in nine of ten, but about one magnetic run in fifty ended in another state."}, "notes": ["The hull is built from a list of measured and predicted phases of these elements, in the same method. Most of those were relaxed by a learned potential and then loosely by DFT, which in a few left the potential's cell as it was.", "An organic compound can lie far above the hull and still keep, since its bonds change only over high barriers.", "The groups are judged by their atoms' distances, and leave out bonds to metals.", "A label such as C1 counts that element's sites, in the structure's order.", "The formation energy is relative to fcc In, graphite, N₂ molecules, H₂ molecules, orthorhombic S₈ and Cl₂ molecules.", "Our list of phases has no other structure of this formula, so none was compared.", "Its gap is called direct or indirect in the zone of the magnetic cell, which is twice as large as the crystal's primitive cell and folds its bands.", "r²SCAN+rVV10 can choose the wrong magnetic order, or give one to a crystal that really has none."], "caution": "Some of these results are doubtful; see the notes after them.", "structure": {"cell": {"a": 8.892, "b": 10.443, "c": 13.777}, "sites": [["In", "4c", 0, 0.0183, 0.25], ["C", "8e", 0.3383, 0, 0], ["C", "16h", 0.08, 0.4047, 0.0464], ["N", "8f", 0, 0.209, 0.1418], ["H", "8e", 0.2164, 0, 0], ["S", "16h", 0.1568, 0.2785, 0.1097], ["Cl", "8f", 0, 0.1221, 0.6066], ["Cl", "8g", 0.23, 0.5582, 0.25]], "relaxed_in": "r²SCAN+rVV10", "before_relaxation": {"source": "a measured one from the Crystallography Open Database", "space_group": "Cmcm", "cell": {"a": 9.04, "b": 10.49, "c": 13.924}, "sites": [["In", "4c", 0, 0.0109, 0.25], ["C", "8e", 0.3413, 0, 0], ["C", "16h", 0.0786, 0.4056, 0.0462], ["N", "8f", 0, 0.2099, 0.1404], ["H", "8e", 0.2491, 0, 0], ["S", "16h", 0.1533, 0.2799, 0.109], ["Cl", "8f", 0, 0.1252, 0.6079], ["Cl", "8g", 0.241, 0.5574, 0.25]]}}, "values": {"formation_energy_eV_per_atom": -0.188, "energy_above_hull_meV_per_atom": 249, "cohesive_energy_eV_per_atom": 4.44, "band_gap_eV": 0.5, "gap_is_direct": false, "least_direct_gap_eV": 0.54, "density_g_per_cm3": 2.53, "volume_Å3_per_atom": 16.83, "magnetic_order": "antiferromagnetic", "kind_of_order_is_decided_in_this_method": true, "net_moment_μB_per_formula_unit": 0.0, "covalent_groups_of_non_metals_per_formula_unit": {"C6H2N2S4": 1}, "dimensions_of_bonding": 1, "is_polar": false, "nearest_neighbours_Å": {"C–H": 1.08, "C–C": 1.39, "N–S": 1.63, "In–Cl": 2.44}, "neighbours": {"In": "4 Cl (2 at 2.44 and 2 at 2.46 Å) and 2 N at 2.49 Å", "C1": "1 H at 1.08 Å and 2 C at 1.39 Å (C–C–C 117°)", "C2": "2 C at 1.39 and 1.42 Å (122° apart) and 1 S at 1.72 Å", "N": "2 S at 1.63 Å (117° apart) and 1 In at 2.49 Å", "H": "1 C at 1.08 Å", "S": "1 N at 1.63 Å and 1 C at 1.72 Å (N–S–C 98°)", "Cl1 and Cl2": "1 In at 2.44 to 2.46 Å"}, "lowest_mixture_of_other_formulas": [{"formula": "C", "share_of_atoms": 0.316}, {"formula": "InCl3", "space_group": "C2/m", "share_of_atoms": 0.21, "formation_energy_eV_per_atom": -1.461, "structure_is_by_analogy": true}, {"formula": "S", "share_of_atoms": 0.184}, {"formula": "NH4Cl", "space_group": "P-43m", "share_of_atoms": 0.158, "formation_energy_eV_per_atom": -0.706, "structure_is_from": "the Materials Project"}, {"formula": "N2", "space_group": "P4_2/mnm", "share_of_atoms": 0.079, "formation_energy_eV_per_atom": -0.047, "structure_is_from": "the Materials Project"}, {"formula": "S2Cl2", "space_group": "Fdd2", "share_of_atoms": 0.053, "formation_energy_eV_per_atom": -0.269, "structure_is_from": "the Materials Project"}], "energy_above_that_mixture_meV_per_atom": 249}, "measured": ["Measured at 298 K: a = 9.040 Å, b = 10.490 Å and c = 13.924 Å (Fujita et al., Journal of the American Chemical Society, 2006; COD 4110594). The relaxed volume is 3.1% smaller. In the measured cell, the relaxed fractional coordinates put every atom but H within 0.10 Å of its measured place, and every H within 0.30 Å. A measured place of H is often rough, above all where it was found with X-rays, which hardly see H and put it too near the atom that it is bonded to.", "Measured: volume 17.37 Å³/atom (298 K, diffraction)."], "notes_on_the_results": {"notes": ["DFT reaches this structure both by itself and after a learned potential has taken the relaxation's first steps. No distortion of lower symmetry was looked for, except any that an order of spins or orbitals brings, so the crystal may be unstable against one.", "The strongest bonds, judged by their lengths, form chains, and the shortest contact between those is H–Cl at 2.74 Å. Between atoms other than H it is S–Cl at 3.22 Å.", "The relaxed crystal is itself among the listed phases, and the Materials Project or the COD lists a sample in its space group.", "In r²SCAN+rVV10, a gap as narrow as this crystal's is often half the real one, or less."]}, "run_times": {"relaxation_and_ground_state": ["The learned potential PET-MAD, first guess at the structure, which DFT may not use (38 atoms): 11 s on 4 vCPUs (Intel Xeon).", "r²SCAN+rVV10 single point, 17 runs (spin-polarised): from 10 s (38 atoms, 18 k-points, light settings) to 66 s (76 atoms, 16 k-points, light settings) on 16 vCPUs (AMD EPYC), summing to 6.1 min.", "r²SCAN+rVV10 single point (38 atoms, 18 k-points, light settings): 19 s on 4 vCPUs (AMD EPYC).", "r²SCAN+rVV10 relaxation, 4 runs (spin-polarised): from 28 s (38 atoms, 16 k-points, 8 steps) to 2.6 min (38 atoms, 30 k-points, 9 steps) on 16 vCPUs, summing to 5.8 min.", "r²SCAN+rVV10 single point with band energies, 3 runs (76 atoms, 36 k-points, spin-polarised): from 59 s (bands at 7 k-points) to 1.8 min (bands at 44 k-points) on 16 vCPUs (AMD EPYC), summing to 4.0 min.", "Together these used 4.3 vCPU-hours."]}}